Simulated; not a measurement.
{"formula": "Al6(BO3)5F3", "space_group": "P6_3/m", "property": "refractive index and optical absorption", "method": {"name": "r²SCAN by independent particles, moved to HSE06's gap, without excitons, local fields, phonons or spin–orbit coupling", "program": "dft", "known_error": "In our tests on 54 crystals with direct gaps over 1.2 eV, it missed the refractive index measured below the gap by 3% on average, while Abbe numbers were about a quarter too high, and absorption near the edge was often only half the measured."}, "notes": ["The onsets share the error of HSE06's gap. In our tests on 19 crystals other than halides to which it gave over 6 eV, HSE06 missed the measured gap, mostly an edge of absorption, by 0.65 eV on average, and was usually too narrow.", "The remaining notes are on the crystal's structure and ground state.", "The gap in r²SCAN is typically 20 to 30% too narrow, by our tests."], "structure": {"cell": {"a": 8.558, "c": 8.172}, "sites": [["Al", "12i", 0.0152, 0.3525, 0.0753], ["B", "4f", "1/3", "2/3", 0.5543], ["B", "6h", 0.2335, 0.231, 0.25], ["O", "6h", 0.3029, 0.1167, 0.25], ["O", "12i", 0.0884, 0.8035, 0.1017], ["O", "12i", 0.1501, 0.561, 0.5545], ["F", "6h", 0.1128, 0.5001, 0.25]], "relaxed_in": "r²SCAN", "starting_structure": "a measured one from the Crystallography Open Database"}, "values": {"refractive_index_at_long_wavelengths": 1.61, "electronic_permittivity": 2.6, "refractive_index_at_589_nm": 1.62, "birefringence_at_long_wavelengths": 0.006, "birefringence_at_589_nm": 0.007, "abbe_number": 96, "onset_of_direct_absorption_at_1_per_μm_eV": 8.69, "onset_above_band_gap_eV": 0.47, "onset_of_direct_absorption_at_10_per_μm_eV": 9.23, "direct_absorption_at_589_nm_per_μm": 0, "efficiency_of_an_ideal_solar_cell_0.5_μm_thick_by_direct_absorption_percent": 0.0}, "measured": ["Measured: refractive index 1.64 (jeremejevite, at 589 nm, mean index).", "Measured: refractive index 1.64 (jeremejevite, at 589 nm, birefringent, single value).", "Measured: size of the birefringence 0.008 (jeremejevite, at 589 nm)."], "ground_state": {"method": "r²SCAN", "program": "dft", "energy_above_hull_meV_per_atom": 0, "magnetic_order": "none"}, "notes_on_the_results": {"notes": ["Every transition is moved up by 1.21 eV, which makes the least direct gap 8.28 eV, as in HSE06. The band gap in HSE06 is 8.22 eV, and without phonons nothing is absorbed between the two.", "The transition across r²SCAN's least direct gap, at Γ, is weak: its Kane energy 2|p|²/m is 0.09 eV, as a mean over polarisations (0.00 across c and 0.27 along c). The first transition at that point whose mean Kane energy is 1 eV or more lies 0.89 eV higher.", "Direct absorption that is under 1 per μm, but can still matter in a thick piece, begins at the least direct gap of 8.28 eV.", "Some polarisation reaches 1 per μm at 8.55 eV, and at 8.88 eV all of them do, a spread of 0.33 eV. By axis, it is first reached at 8.88 eV across c and 8.55 eV along c.", "Up to 15 eV, the mean ε₂, smoothed, has peaks of 2.3 at 11.0 eV and 2.7 at 14.6 eV."]}, "run_times": {"this_property": ["HSE06 single point with band energies (58 atoms, 3×3×3 k-mesh, bands at 1 k-point): 57 s on 16 vCPUs (AMD EPYC).", "r²SCAN single point with independent-particle optics, 2 runs (58 atoms, 4×4×4 k-mesh): 14 s (1 k-point for the optics, 104 empty bands) and 7.6 min (147 empty bands) on 16 vCPUs (AMD EPYC).", "Together these used 2.3 vCPU-hours."]}}